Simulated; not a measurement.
{"formula": "AgTiF5", "space_group": "C2/c", "property": "lattice thermal conductivity", "of": {"temperature_K": 300}, "method": {"name": "the phonons' Boltzmann equation with three-phonon, four-phonon and isotope scattering, and wave-like tunnelling between branches, on forces from r²SCAN", "program": "The DFT code, phono3py 4.13 and FourPhonon 1.3, with our own scripts for the force constants", "known_error": "In our tests near 300 K, some in PBEsol, crystals that were too anharmonic for this method or had imaginary modes came out at 0.3 to 4 times the measured value."}, "notes": ["The crystal is taken as perfectly ordered, and any mixing of its elements on one kind of site, as in a solid solution, would usually lower the conductivity, and greatly if their masses differ widely.", "An element's sites are numbered in the order in which the structure lists them.", "Wavevectors q are in the reciprocal axes of the conventional cell.", "The remaining notes are on the crystal's structure and ground state.", "r²SCAN puts Cu's and Ag's filled d levels too high, so such a compound's gap is typically 1 to 2 eV too narrow, and can close."], "caution": "Some of these results are doubtful; see the notes after them.", "values": {"conductivity_W_per_m_K": null}, "structure": {"cell": {"a": 7.769, "b": 8.137, "c": 7.632, "beta": 118.66}, "sites": [["Ag", "4a", 0, 0, 0], ["Ti", "4b", 0, 0.5, 0], ["F", "4e", 0, 0.448, 0.25], ["F", "8f", 0.0355, 0.2823, 0.9668], ["F", "8f", 0.2299, 0.0298, 0.362]], "relaxed_in": "r²SCAN", "starting_structure": "a guess, made by putting other elements into another crystal's structure, and relaxing or resizing it with learned potentials"}, "ground_state": {"method": "r²SCAN", "program": "dft", "energy_above_hull_meV_per_atom": 3, "magnetic_order": "none"}, "notes_on_the_results": {"notes": ["The conductivity isn't settled, since at 300 K the calculated widths of its phonons are on average 39.5% of their frequencies, counting none as over 100%, and we trust this perturbation theory only up to 8%. Without four-phonon scattering, whose calculated rates are unsure once they are so high, the mean width would be 15.4%. The fitted force constants give no imaginary phonon.", "The solution itself came to 1.06 W/(m K), as a mean over directions. That and the figures below may be far off, and count as no values. In our tests, crystals that were too anharmonic mostly came out at 0.4 to 0.9 times their measured conductivities, but CuI at 4 times. The force constants were fitted to the forces in 100 randomly displaced supercells, with Born charges found by perturbation theory with r²SCAN.", "By direction, the solution came to 0.99 W/(m K) along a, 0.94 along b and 1.33 along c, and its principal values are 0.89, 0.94 and 1.33. The lowest lies along the normal to b and c.", "The heat capacity is 2.32 MJ/(m³ K). In displacements as large as classical thermal motion's, the cubic forces are 21% of the harmonic ones. The strongest bonds set that figure, which says little of a loosely held atom. Over all the modes, most of which carry little heat, the phonons' widths are on average 39.5% of their frequencies, and would be 15.4% without four-phonon scattering. Four-phonon collisions make 37% of the scattering of those that carry the heat.", "Half of the heat is carried by phonons below 279 cm⁻¹, and nine tenths below 453, in a spectrum that reaches 740. Half is carried by free paths of over 0.57 nm, in modes that hold 3.4% of the heat capacity. Half is carried by phonons that are faster than 3.5 km/s, and half by those that live longer than 0.15 ps. These medians follow whichever modes still carry the heat, so more scattering can raise them.", "By frequency, in steps of 100 cm⁻¹ from zero, the shares of the heat are 18, 18, 17, 33, 7 and 3%, with 4% above 600. By branch, counted from the lowest at each wavevector, the first 6 carry 2, 2, 1, 1, 2 and 2%, and the other 36 together 90%.", "These are the 8 modes with the largest shares of the heat on this mesh of 490 wavevectors, each with its number of equivalent wavevectors, its frequency, speed and lifetime, and their joint share: branch 32 at q = (6/7, 1/5, −3/7), ×4, 355 cm⁻¹, 7.0 km/s, 0.21 ps, 0.6%; branch 32 at q = (5/7, 1/5, −3/7), ×4, 355 cm⁻¹, 7.0 km/s, 0.19 ps, 0.6%; branch 32 at q = (1/7, 3/5, 3/7), ×4, 356 cm⁻¹, 6.9 km/s, 0.20 ps, 0.5%; branch 2 at q = (1/7, 0, −1/7), ×2, 16 cm⁻¹, 2.0 km/s, 2.4 ps, 0.5%; branch 32 at q = (3/7, 1/5, −3/7), ×4, 355 cm⁻¹, 7.0 km/s, 0.19 ps, 0.5%; branch 32 at q = (0, 4/5, 3/7), ×4, 355 cm⁻¹, 6.9 km/s, 0.19 ps, 0.5%; branch 23 at q = (1/7, 1/5, −1/7), ×4, 228 cm⁻¹, 7.5 km/s, 0.14 ps, 0.5%; branch 32 at q = (4/7, 1/5, −3/7), ×4, 355 cm⁻¹, 7.0 km/s, 0.17 ps, 0.5%. The modes nearest Γ also stand for the longer waves that the mesh misses, so their shares, and those of the lowest frequencies, depend on the mesh. The four-phonon rates are sampled at random, so the lifetime and share of a mode that is scattered mostly that way can be far off.", "It would be 36% higher without four-phonon scattering, the same with one isotope of each element, and 1% lower by relaxation times, which treat every collision as resisting the flow. Tunnelling between modes gives 76% of it, or 0.80 W/(m K), which is left out of the shares of the heat above. In grains of 100 nm, whose walls scatter every phonon, it is 1.05 W/(m K), or 99% as much. That includes 0.80 W/(m K) of tunnelling, which was calculated again with the walls' scattering added to the modes' widths. Of the heat in those grains, tunnelling aside, half is carried below 279 cm⁻¹ and nine tenths below 454, and the lowest three branches carry 6%. With tunnelling, the conductivity within such a grain is 0.99 W/(m K) along a, 0.94 along b and 1.33 along c. Tunnelling isn't calculated again for the mean values without four-phonon scattering and with one isotope of each element, but is held at 0.80 W/(m K).", "By the fitted force constants, the lowest optical mode at Γ is 45 cm⁻¹, with 68% of its kinetic energy on Ag and 27% on F (22% on F2); and the lowest mode of the waves that double the cell, at the zone-boundary point q = (1, 0, 0), is 15 cm⁻¹, moving the atoms mostly along c, with 58% of its kinetic energy on Ag, 26% on F (15% on F3) and 16% on Ti. Under 40 cm⁻¹ the fit can be off by tens of cm⁻¹, and can hide a weak instability. A mode can be low because its atoms are heavy, so these shares needn't show which atom is held most loosely.", "At 300 K its phonons are strongly damped. Heat then also shifts their frequencies, which is left out, and can change the value by a third or more.", "In its harmonic spectrum, by frozen waves, a mode at Γ or on the zone's boundary is too soft, beside the calculation's noise, to be sure of its frequency or that it's real."]}, "run_times": {"this_property": ["Drawing of randomly displaced supercells: 2 s on 4 vCPUs (AMD EPYC).", "r²SCAN single point, 98 runs: from 7 s (56 atoms, 12 k-points) to 41 s (70 atoms, 9 k-points) on 16 vCPUs, summing to 31 min.", "r²SCAN single point, 6 runs (42 atoms, 9 k-points): 13 to 25 s each on 4 vCPUs (AMD EPYC), summing to 2.1 min.", "r²SCAN DFPT permittivity and Born charges with their ground state (14 atoms, 64 k-points, further k-points of its own for the field's response): 22 s on 16 vCPUs (AMD EPYC).", "phono3py and FourPhonon, phonon Boltzmann transport with three-phonon scattering and randomly sampled four-phonon processes, after a fit of force constants to given forces (14 atoms, 490 three-phonon q-points): 5.5 min on 16 vCPUs (Intel Xeon).", "Together these used 9.9 vCPU-hours."]}}